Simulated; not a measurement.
{"formula": "Li2FeW2O8", "space_group": "P-1", "property": "refractive index and optical absorption", "method": {"name": "r²SCAN+U by independent particles, moved to HSE06's gap, without excitons, local fields, phonons or spin–orbit coupling", "program": "dft", "known_error": "We have no test on magnets, and in our tests on 54 other crystals with direct gaps over 1.2 eV, it missed the refractive index measured below the gap by 3% on average."}, "notes": ["In a magnet one shift for all transitions is crude, and those within an ion's own shell, which colour many such crystals, are missing. If p, d or f levels of W form a band edge, spin–orbit coupling mixes them, which can brighten a weak or forbidden transition, though not one that parity forbids, and can shrink the spread between polarisations.", "The onsets share the error of HSE06's gap. In our tests on 44 magnetic insulators of 3d metals, HSE06 missed the measured gap, mostly an edge of absorption, by 0.7 eV on average, and was usually too wide.", "The remaining notes are on the crystal's structure and ground state.", "In our tests on oxides, the gap in r²SCAN with a U missed measured ones by 0.5 eV on average, and was about as often too wide as too narrow.", "r²SCAN+U can choose the wrong magnetic order, or give one to a crystal that really has none."], "structure": {"cell": {"a": 4.928, "b": 5.664, "c": 5.922, "alpha": 69.49, "beta": 88.11, "gamma": 64.43}, "sites": [["Li", "2i", 0.4558, 0.0716, 0.2551], ["Fe", "1a", 0, 0, 0], ["W", "2i", 0.2298, 0.5344, 0.6641], ["O", "2i", 0.1761, 0.2793, 0.4556], ["O", "2i", 0.2262, 0.2413, 0.9213], ["O", "2i", 0.2666, 0.7477, 0.8058], ["O", "2i", 0.3343, 0.7217, 0.3376]], "relaxed_in": "r²SCAN+U (U = 2.5 eV on Fe and 3 eV on W)", "starting_structure": "a calculated one from the Materials Project"}, "values": {"refractive_index_at_long_wavelengths": 2.18, "electronic_permittivity": 4.74, "refractive_index_at_589_nm": 2.26, "refractive_index_at_589_nm_by_polarisation": {"at 48° from a": 2.21, "at 41° from c": 2.25, "at 21° from b": 2.33}, "birefringence_at_long_wavelengths": 0.101, "birefringence_at_589_nm": 0.114, "abbe_number": null, "onset_of_direct_absorption_at_1_per_μm_eV": 2.85, "onset_above_band_gap_eV": 0.18, "onset_of_direct_absorption_at_10_per_μm_eV": 4.2, "direct_absorption_at_589_nm_per_μm": 0, "efficiency_of_an_ideal_solar_cell_0.5_μm_thick_by_direct_absorption_percent": 6.4}, "ground_state": {"method": "r²SCAN+U", "program": "dft", "energy_above_hull_meV_per_atom": 0, "magnetic_order": "antiferromagnetic"}, "notes_on_the_results": {"notes": ["Every transition is moved up by 0.41 eV, which makes the least direct gap 2.72 eV, as in HSE06. The band gap in HSE06 is 2.67 eV, and without phonons nothing is absorbed between the two.", "The transition across r²SCAN+U's least direct gap is forbidden or nearly so: its Kane energy 2|p|²/m is under 0.01 eV. The first transition at that point whose mean Kane energy is 1 eV or more lies 2.82 eV higher.", "Some polarisation reaches 1 per μm at 2.72 eV, and each has done so by 3.22 eV. But they don't all reach it at once until 3.95 eV.", "Up to 10 eV, the mean ε₂, smoothed by 0.1 eV, has peaks of 0.59 at 3.3 eV, 1.9 at 4.4 eV and 6.7 at 6.2 eV.", "The mean index rises by 0.0807 from 656 to 486 nm, for an Abbe number of 15.7, which doesn't count, since the crystal absorbs at or near those wavelengths.", "Sunlight (AM1.5G) offers 4.3 mA/cm² above the band gap of 2.67 eV, of which a film 500 nm thick on a mirror, with no reflection at its front, absorbs 3.0. With only the radiative loss of a perfect absorber with that gap, a film's efficiency would be 6.4%."]}, "run_times": {"this_property": ["HSE06 single point with band energies, 2 runs (26 atoms, 32 k-points, bands at 7 k-points, spin-polarised): 58 to 76 s each on 16 vCPUs (AMD EPYC).", "PBEsol+U single point, 2 runs (26 atoms, 12 k-points, spin-polarised): 10 to 13 s each on 4 vCPUs (Intel Xeon 6975P-C).", "PBEsol+U search for the lowest filling of the orbitals (26 atoms, 12 k-points, spin-polarised, light settings): 89 s on 4 vCPUs (Intel Xeon 6975P-C).", "r²SCAN+U single point with independent-particle optics (26 atoms, 168 k-points, 194 bands, k·p interpolation between the k-points, spin-polarised): 3.2 min on 16 vCPUs (Intel Xeon).", "r²SCAN+U single point with independent-particle optics (26 atoms, 168 k-points, 1 k-point for the optics, 65 empty bands, spin-polarised): 4.0 min on 16 vCPUs (Intel Xeon).", "Together these used 2.6 vCPU-hours."]}}